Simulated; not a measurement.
{"formula": "Mg2Cd3TeS4", "space_group": "I-4m2", "property": "point defect", "of": {"defect": "Ho on Cd's site", "site": ["Cd", "2a", 0, 0, 0]}, "method": {"name": "HSE06 supercell at one k-point, with the atoms held where r²SCAN+rVV10 left them after a search in PBEsol, and corrected for its size, with the 4f electrons of Ho held in the core, as many as Ho³⁺ has", "program": "VASP 6.6.1, with our DFT code for the band gap and the permittivities, and pydefect 0.10.1 for the correction", "known_error": "This sort of defect wasn't checked systematically, but donors' levels deeper than 0.1 eV were 0.3 eV from measured ones on average, and anion vacancies' 0.5 eV; any level at which the 4f shell of Ho gains or loses an electron is missing, and so is any charge that needs one."}, "notes": ["Charges from +1 to −1 were calculated, in a supercell of 90 atoms whose images lie 12.6 Å apart. There, at one mean-value k-point, away from Γ, VASP relaxed eleven defect structures with PBEsol, and then, with r²SCAN+rVV10, the best at each charge that the defect held. A relaxation stops, often at its first step in the second functional, once it is predicted to gain under 4 meV more in the first or 8 meV in the second, and that gain is counted. One that runs out of steps may have up to 50 meV left. The size correction (after Kumagai and Oba) uses a static permittivity of 8.2 to 8.3 by axis. Of two sites it is on the one that is lowest at a charge of +1, by 0.45 eV in PBEsol. Its other charges were started only there, and on another site its levels may differ.", "Only the nearest neighbours are listed, so longer bonds may be left out.", "A shallow level's depth isn't the hybrid's own, since the model takes its mass and permittivity from the study in r²SCAN.", "The remaining notes are on the crystal's structure and ground state.", "The gap in r²SCAN+rVV10 is typically 20 to 30% too narrow, by our tests."], "caution": "Some of these results are doubtful; see the notes after them.", "values": {"host_band_gap_eV": 1.77, "stable_charges": [1, 0], "transition_levels": [{"charges": "+1/0", "above_valence_band_eV": 1.73, "below_conduction_band_eV": 0.04, "kind": "shallow donor"}]}, "structure": {"cell": {"a": 4.211, "c": 28.906}, "sites": [["Mg", "4e", 0, 0, 0.4066], ["Cd", "2a", 0, 0, 0], ["Cd", "4e", 0, 0, 0.1875], ["Te", "2c", 0, 0.5, 0.25], ["S", "4f", 0, 0.5, 0.0495], ["S", "4f", 0, 0.5, 0.6375]], "relaxed_in": "r²SCAN+rVV10", "starting_structure": "a calculated one, made by putting other elements into a structure from the Materials Project or the Crystallography Open Database and relaxing it with the learned potential PET-OMat"}, "ground_state": {"method": "r²SCAN+rVV10", "program": "our DFT code", "energy_above_hull_meV_per_atom": 51, "magnetic_order": "none"}, "notes_on_the_results": {"notes": ["VASP then ran HSE06 on two of the defect's structures and on the perfect cell, with the atoms held. Those are the states that were stable in r²SCAN or might become so, and the hybrid hasn't tested any other charge. The valence-band top is the perfect cell's highest level, moved by r²SCAN's step from its k-point to the true top, and the gap of 1.8 eV is HSE06's by our DFT code. These values leave out spin–orbit coupling, which narrows the ground state's gap by 0.09 eV.", "As the Fermi level rises through the gap, the defect's charge goes from +1 to 0. (+1/0) is shallow: no deeper state of its electron was found, and a hydrogen-like model with a calculated band mass of 0.2 free-electron masses binds it by roughly 0.039 eV. No negative state was found to be stable in the gap.", "Counting from the valence-band top, the study from r²SCAN+rVV10's energies, in the same gap, has (+1/0) shallow, about 0.039 eV from the conduction-band bottom by a hydrogen-like model.", "At a charge of +1, it has 4 S at 2.59 Å, where Cd had 4 S at 2.55 Å.", "In HSE06 some of the charge is in a band at a charge of 0, so that state is left out.", "The 4f electrons of Ho are held in the core, so any band edge, level or trapping that they would bring is left out. At a charge of −1 the extra electrons spread widely from each of the search's usual starting structures that settled in PBEsol, whose conduction band lies too low. So three distorted starting structures were relaxed again at a k-point where that band lies 0.81 eV higher. The lowest structure that kept those electrons localised was relaxed in r²SCAN+rVV10 at the usual k-point, and kept them there too.", "These further numbers aren't settled. A state at a charge of 0 isn't counted, since some of the charge is in a band. If it is counted, then by HSE06's own states, at +1 and 0, (+1/0) lies 0.38 eV inside the conduction band. The energy of so spread an electron depends on the cell. At its one k-point, the perfect crystal's lowest empty level lies 0.61 eV above the conduction-band bottom, and the electron gains up to 0.06 eV by exchange with itself."]}, "run_times": {"this_property": ["Our DFT code, r²SCAN single point, 2 runs (10 atoms): 8 s (49 k-points) and 33 s (243 k-points) on 4 vCPUs (Intel Xeon).", "Our DFT code, r²SCAN single point with band energies, 2 runs (10 atoms, 49 k-points): 5 s (bands at 8 k-points) and 15 s (bands at 34 k-points) on 4 vCPUs (AMD EPYC).", "Our DFT code, HSE06 single point with band energies (10 atoms, 81 k-points, bands at 1 k-point): 97 s on 16 vCPUs (AMD EPYC).", "Our DFT code, r²SCAN single point with band energies (10 atoms, 81 k-points, bands at 4 k-points): 11 s on 4 vCPUs (AMD EPYC).", "Our DFT code, r²SCAN DFPT Γ-point phonons, permittivity and Born charges with their ground state (10 atoms, 81 k-points, 200-point k-mesh for the density and further k-points of its own for the field's response): 67 s on 16 vCPUs (AMD EPYC).", "pydefect, finite-size charge corrections, 12 runs: 2 to 3 s each on 4 vCPUs (AMD EPYC), summing to 31 s.", "Its runs, timed or not, include those on the perfect crystal, and the semilocal search for the defect's structures."]}}